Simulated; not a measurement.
{"series": "Splitting the dimer of Zn(OMe)Z, in the gas", "what_changes": "the ligand Z", "about": "These values are gathered from the members' own records, and the series may have further members that aren't given here. A pair of members is compared in the methods that have both. The methods disagree on it if two put it in opposite orders, each by more than any stated margin, and it's otherwise too close to tell if one is within that margin. Signs are counted likewise. A percentage is null where the mean size is within the margin. Agreement between methods doesn't show that they're right.", "quantities": [{"quantity": "the reaction's enthalpy at 298 K, in kJ/mol", "methods_and_checks": ["Single points, in Gaussian bases, on PBE0-D3(BJ) structures, with shared vibrational and spin–orbit terms. CCSD(T) is in a triple-zeta basis, with MP2's correction to quadruple zeta. A member may never have been made. The check that follows covers only the members that are marked as within it. On 20 measured enthalpies of splitting dimers (halides of Li, Na, K, Al, Ga, In, Sn and Fe, and Al2Me6), ωB97M-V is off by a mean of 5 kJ/mol (3.1%), and passes the marks that were set beforehand."], "members": [{"member": "ZnH(OMe) (Z = H)", "note": "The dimer is bridged by 2 OMe.", "ωB97M-V": 166.7, "PBE0-D3(BJ)": 160.8, "r²SCAN-D4": 166.8, "ωB97M(2)": 170.4, "CCSD(T)": 185.3}, {"member": "ZnMe(OMe) (Z = Me)", "note": "The dimer is bridged by 2 OMe.", "ωB97M-V": 154.6, "PBE0-D3(BJ)": 148.1, "r²SCAN-D4": 151.5, "ωB97M(2)": 156.8, "CCSD(T)": 170.2}, {"member": "ZnCl(OMe) (Z = Cl)", "note": "The dimer is bridged by 2 OMe.", "ωB97M-V": 188.0, "PBE0-D3(BJ)": 182.3, "r²SCAN-D4": 184.8, "ωB97M(2)": 191.5, "CCSD(T)": 206.9}, {"member": "Zn(OMe)2 (Z = OMe, methoxo)", "note": "The dimer is bridged by 2 OMe.", "ωB97M-V": 168.2, "PBE0-D3(BJ)": 162.1, "r²SCAN-D4": 162.2, "ωB97M(2)": 169.4, "CCSD(T)": 185.7}], "agreement": {"margin": 4.0, "all methods": {"on_each_member's_sign": {"agree": 4, "disagree": 0}, "on_each_pair's_order": {"agree": 5, "disagree": 0, "too_close_to_tell": 1}}, "PBE0-D3(BJ) against ωB97M-V": {"on_each_member's_sign": {"agree": 4, "disagree": 0}, "on_each_pair's_order": {"agree": 5, "disagree": 0, "too_close_to_tell": 1}, "mean_difference": -6.05, "mean_absolute_difference_as_percent_of_the_mean_size": 3.6, "mean_absolute_difference_in_changes_between_members_as_percent_of_their_mean_size": 2.6}, "r²SCAN-D4 against ωB97M-V": {"on_each_member's_sign": {"agree": 4, "disagree": 0}, "on_each_pair's_order": {"agree": 5, "disagree": 0, "too_close_to_tell": 1}, "mean_difference": -3.05, "mean_absolute_difference_as_percent_of_the_mean_size": 1.8, "mean_absolute_difference_in_changes_between_members_as_percent_of_their_mean_size": 18.1}, "ωB97M(2) against ωB97M-V": {"on_each_member's_sign": {"agree": 4, "disagree": 0}, "on_each_pair's_order": {"agree": 5, "disagree": 0, "too_close_to_tell": 1}, "mean_difference": 2.65, "mean_absolute_difference_as_percent_of_the_mean_size": 1.6, "mean_absolute_difference_in_changes_between_members_as_percent_of_their_mean_size": 8.7}, "CCSD(T) against ωB97M-V": {"on_each_member's_sign": {"agree": 4, "disagree": 0}, "on_each_pair's_order": {"agree": 5, "disagree": 0, "too_close_to_tell": 1}, "mean_difference": 17.7, "mean_absolute_difference_as_percent_of_the_mean_size": 10.4, "mean_absolute_difference_in_changes_between_members_as_percent_of_their_mean_size": 10.8}}}]}